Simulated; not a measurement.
{"formula": "ScZrRu", "space_group": "Ima2", "property": "optical response and colour of a metal", "method": {"name": "r²SCAN", "program": "dft", "known_error": "In our tests on 21 metals, its reflectance near 633 nm missed the measured one by 4 percentage points in the median, but by 19 to 28 in copper, TiN and AuAl₂, and in an earlier test by 38 in VN."}, "notes": ["The spectrum is that of independent particles, without local fields or spin–orbit coupling. The free electrons' damping isn't calculated, but taken as 0.1 eV. The transitions between bands are smeared by 0.1 eV, and their lifetimes, which would smooth peaks and dips, are left out.", "A reflectance is a flat surface's at normal incidence, and the colour is that of its mirror reflection in daylight. They and ε are means over polarisations. The film is free-standing and has that mean ε, and the sunlight is AM1.5G. The sphere is far smaller than the wavelength, and a value for a range is a mean over photon energy. The dip is the lowest clear local minimum from 390 to 750 nm, and its place is only rough.", "The lowest plasmon is taken as the first energy at which ε₁ rises through zero with an ε₂ under 2, or under 5 if that zero is sharp. The strongest peak of energy loss can lie far higher. Over 8 eV ε₁ often grazes zero, so the plasmon can be many eV wide, and another zero could have counted. Its energy hasn't been tested against measurement."], "values": {"unscreened_plasma_energy_of_free_electrons_eV": 3.52, "least_unscreened_plasma_energy_over_polarisations_eV": 3.29, "polarisation_of_plasmon_and_onset": "along b", "lowest_plasmon_eV": 12.66, "interband_onset_eV": null, "reflectance_percent": {"450 nm": 55, "550 nm": 53, "633 nm": 55, "650 nm": 57}, "permittivity_at_633_nm": {"ε1": -1.6, "ε2": 19}, "dip_in_reflectance": {"wavelength_nm": 570, "reflectance_percent": 52}, "interband_ε2": {"0.5 eV": 79, "0.75 eV": 45, "1 eV": 40, "1.25 eV": 35, "1.5 eV": 28, "2 eV": 19, "3 eV": 17, "5 eV": 8.3}, "plasmonic_quality_−ε1/ε2_at_633_nm": 0.08, "colour_CIELAB": {"L*": 78, "a*": 1, "b*": -1, "C*": 1}, "sunlight_absorbed_by_an_opaque_piece_percent": 40, "daylight_through_a_10_nm_film_percent": 22, "width_of_hyperbolic_range_eV": 0.0, "absorption_of_a_small_sphere_in_water_um2_per_um3": {"400 to 700 nm": 13, "700 to 1350 nm": 4.6}, "mean_interband_ε2_from_800_to_2500_nm": 42}, "structure": {"cell": {"a": 5.97, "b": 6.371, "c": 6.305}, "sites": [["Sc", "4b", 0.25, 0.1745, 0], ["Zr", "4b", 0.25, 0.6848, 0.1451], ["Ru", "4a", 0, 0, 0.338]], "relaxed_in": "r²SCAN", "starting_structure": "a calculated one from the Alexandria database"}, "ground_state": {"method": "r²SCAN", "program": "dft", "energy_above_hull_meV_per_atom": 97, "magnetic_order": "none"}, "notes_on_the_results": {"notes": ["The free electrons' plasma energy is 3.52 eV (3.3 along a, 3.7 along b and 3.6 along c). The plasmon is given for light polarised along b, where the crystal conducts best. That polarisation's ε₁ first rises through zero at 3.20 eV, but with an ε₂ of 15 that is too damped to count as a plasmon. The lowest zero that is sharp, or has little loss, is the plasmon at 12.66 eV.", "For light polarised along b, the ε₂ of the transitions between bands is already over 1 at 0.3 eV, the lowest energy that is looked at, so no onset is given. A clear window, in which it stays under 1 just above the plasmon, is looked for only where the plasmon lies under 5 eV.", "At 633 nm, by axis, ε is 7.2 + 17i along a, −5.4 + 20i along b and −6.5 + 21i along c. Depending on the polarisation, it reflects 46% along a, 59% along b and 61% along c, a contrast of 16 points by the unrounded values.", "The absorption of a small sphere of it in water has no strong, clear peak between 0.5 and 5 eV, but rises to 64 μm² per μm³ by 5 eV. The sphere's plasmon needs ε₁ near −3.5 and a small ε₂.", "From 1.29 eV to 2.81 eV, ε₁ is negative for one polarisation and positive for another, and that is the widest of several such stretches. But to count as hyperbolic it has to be larger in size than ε₂ in both, and no such range is 0.05 eV wide. Within that stretch it comes nearest at 1.89 eV, where ε is 5.7 + 17i along a, −6.8 + 22i along b and −8.0 + 24i along c."]}, "run_times": {"this_property": ["r²SCAN single point with independent-particle optics (6 atoms, 500 k-points, 105 bands, k·p interpolation between the k-points): 1.8 min on 4 vCPUs (Intel Xeon)."]}}